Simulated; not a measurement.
{"formula": "V14WRu", "space_group": "Cmmm", "property": "Bader charges", "method": {"name": "r²SCAN, with Bader's analysis of the density", "program": "our DFT code", "known_error": "In our tests on over 100 crystals, our DFT code's and VASP's mean charges of an element differed by 0.01 e in the median, and by about 0.3 e at most, in perchlorates, where our DFT code's match a calculation with all the electrons."}, "notes": ["Sites are numbered by element in the order of the structure's list, and are given only where an element's atoms differ by 0.05 e or more.", "A Bader charge is not an oxidation state: in a salt it's usually smaller, and in an alloy it also counts how the atoms share the space.", "Our own script averages the atoms' charges, and gives any maximum of the density on a bond between two like atoms of a non-metal or metalloid to those atoms.", "Electrons between the atoms, as in an electride, count as an atom's unless the density has a maximum there.", "The values leave out spin–orbit coupling."], "caution": "The crystal's structure or ground state is in some doubt; see the notes after the results.", "structure": {"cell": {"a": 5.994, "b": 8.466, "c": 8.453}, "sites": [["V", "2a", 0, 0, 0], ["V", "2b", 0.5, 0, 0], ["V", "4e", 0.25, 0.25, 0], ["V", "4f", 0.25, 0.25, 0.5], ["V", "8n", 0, 0.2514, 0.2434], ["V", "8o", 0.2486, 0, 0.2483], ["W", "2c", 0.5, 0, 0.5], ["Ru", "2d", 0, 0, 0.5]], "relaxed_in": "r²SCAN", "starting_structure": "a calculated one from the Alexandria database"}, "values": {"mean_charges_e": {"V": 0.2, "W": -1.16, "Ru": -1.67}, "charges_of_unlike_sites_e": {"V1": 0.03, "V2": 0.03, "V3": 0.03, "V4": 0.54, "V5": 0.14, "V6": 0.26}, "mean_basin_volumes_Å3": {"V": 12.5, "W": 19.8, "Ru": 19.8}}, "ground_state": {"method": "r²SCAN", "program": "our DFT code", "energy_above_hull_meV_per_atom": 12, "magnetic_order": "antiferromagnetic", "kind_of_order_is_decided_in_this_method": false}, "notes_on_the_results": {"notes": ["The remaining notes are on the crystal's structure and ground state.", "The magnetic order is undecided, since the lowest states are too close to rank with confidence. Only some starts reach its moments, and DFT often gives such a metal moments that the real one lacks, so this one's may not be real."]}, "run_times": {"this_property": ["Our DFT code, r²SCAN single point with Bader charges (32 atoms, 480 k-points, spin-polarised): 73 min on 16 vCPUs (AMD EPYC)."]}}